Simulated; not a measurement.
{"formula": "Pd5Cu4", "space_group": "I4/mmm", "property": "relaxed structure and formation energy", "method": {"name": "r²SCAN", "program": "dft", "known_error": "On alloys and other crystals with few anions or none in our tests, it missed measured formation enthalpies by 0.05 eV per atom and volumes by 1.5% on average. Its competing phases and elements may have used any of our builds. Put on one zero, their energies agreed within 0.13 meV per atom in nine of ten, but about one magnetic run in fifty ended in another state."}, "notes": ["A learned potential took the relaxation's first steps, and DFT finished it. No distortion of lower symmetry was looked for, except any that an order of spins or orbitals brings, so the crystal may be unstable against one.", "The hull is built from a list of measured and predicted phases of these elements, in the same method. Most of those were relaxed by a learned potential and then loosely by DFT, which in a few left the potential's cell as it was.", "In our tests the cohesive energies of 22 transition metals missed by 0.4 eV per atom on average, and a compound carries its elements' errors in proportion.", "The states at the Fermi level are averaged over about 0.1 eV.", "A label such as Pd1 counts that element's sites, in the structure's order.", "The formation energy is relative to fcc Pd (ferromagnetic in r²SCAN, unlike the real metal; the moments lower that metal by about 10 meV per Pd atom) and fcc Cu.", "Our list of phases has no other structure of this formula, so none was compared."], "structure": {"cell": {"a": 8.117, "c": 3.691}, "sites": [["Pd", "2a", 0, 0, 0], ["Pd", "8i", 0.3271, 0, 0], ["Cu", "8h", 0.332, 0.332, 0]], "relaxed_in": "r²SCAN", "before_relaxation": {"source": "a calculated one from the Alexandria database", "space_group": "I4/mmm", "cell": {"a": 8.195, "c": 3.757}, "sites": [["Pd", "2a", 0, 0, 0], ["Pd", "8i", 0.3275, 0, 0], ["Cu", "8h", 0.3323, 0.3323, 0]]}}, "values": {"formation_energy_eV_per_atom": -0.082, "energy_above_hull_meV_per_atom": 28, "cohesive_energy_eV_per_atom": 4.09, "band_gap_eV": 0.0, "states_at_fermi_level_per_eV_per_atom": 0.61, "unenhanced_sommerfeld_coefficient_mJ_per_K2_per_mol_of_atoms": 1.43, "density_g_per_cm3": 10.74, "volume_Å3_per_atom": 13.51, "magnetic_order": "none", "dimensions_of_bonding": 3, "is_polar": false, "nearest_neighbours_Å": {"Pd–Cu": 2.63, "Pd–Pd": 2.66}, "neighbours": {"Pd1": "4 Pd at 2.66 Å and 8 Cu at 2.67 Å [cuboctahedron]", "Pd2": "6 Cu (4 at 2.63 and 2 at 2.70 Å) and 6 Pd (1 at 2.66, 4 at 2.71 and 1 at 2.81 Å) [cuboctahedron]", "Cu": "8 Pd (4 at 2.63, 2 at 2.67 and 2 at 2.70 Å) and 4 Cu (2 at 2.64 and 2 at 2.73 Å) [cuboctahedron]"}, "lowest_mixture_of_other_formulas": [{"formula": "PdCu", "space_group": "Pm-3m", "share_of_atoms": 0.889, "formation_energy_eV_per_atom": -0.124, "structure_is_from": "the Materials Project"}, {"formula": "Pd", "share_of_atoms": 0.111}], "energy_above_that_mixture_meV_per_atom": 28}, "notes_on_the_results": {"notes": ["The relaxed crystal is itself among the listed phases, one from Alexandria.", "No lower state came from starting with parallel or opposed spins."]}, "run_times": {"relaxation_and_ground_state": ["The learned potential PET-MAD, first guess at the structure, which DFT may not use (9 atoms): 11 s on 4 vCPUs (AMD EPYC).", "r²SCAN single point, 11 runs: from 15 s (9 atoms, 320 k-points, light settings) to 74 s (18 atoms, 160 k-points, spin-polarised, light settings) on 4 vCPUs (Intel Xeon), summing to 6.6 min.", "r²SCAN relaxation (9 atoms, 320 k-points, 4 steps): 33 s on 4 vCPUs (Intel Xeon).", "r²SCAN single point with band energies (9 atoms, 375 k-points, bands at 229 k-points): 26 s on 16 vCPUs (Intel Xeon).", "Together these used 36 vCPU-minutes."]}}